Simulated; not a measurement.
{"formula": "Ba4CaMo3O12", "space_group": "Immm", "property": "effective masses", "method": {"name": "r²SCAN+U without spin–orbit coupling or phonons, as the bare bands' conductivity masses, averaged over each edge's carriers at 300 K", "program": "The DFT code and BoltzTraP2 26.3.1"}, "notes": ["A carrier's mass is the harmonic mean over directions.", "The distance to the next band is the least at one k-point, among the states within 0.1 eV of the edge.", "The moments are held in their order, which a real crystal may have lost at 300 K. Another order, even of nearly the same energy, can halve or double a heavy mass.", "The calculated cell is nearly 8 copies of a smaller one. That folds the bands, so the next band can be the same one, brought from another wavevector.", "These masses can depend strongly on the U, and with the same U two codes differed by a quarter in one of our tests. Real carriers in such a crystal may hop as small polarons, which are left out.", "The remaining notes are on the crystal's structure and ground state.", "The gap in r²SCAN+U may be too narrow, but a U on Mo or W can also open a gap in a crystal that is really a metal.", "r²SCAN+U can choose the wrong magnetic order, or give one to a crystal that really has none.", "With a U, an order of the d orbitals can distort a crystal far more than it really does."], "caution": "Some of these results are doubtful; see the notes after them.", "structure": {"cell": {"a": 8.214, "b": 8.302, "c": 8.314}, "sites": [["Ba", "8k", 0.25, 0.25, 0.25], ["Ca", "2a", 0, 0, 0], ["Mo", "2b", 0, 0.5, 0.5], ["Mo", "2c", 0.5, 0.5, 0], ["Mo", "2d", 0.5, 0, 0.5], ["O", "4e", 0.2728, 0, 0], ["O", "4f", 0.2485, 0.5, 0], ["O", "4g", 0, 0.2742, 0], ["O", "4h", 0, 0.2563, 0.5], ["O", "4i", 0, 0, 0.2649], ["O", "4j", 0.5, 0, 0.2513]], "relaxed_in": "r²SCAN+U (U = 2.7 eV on Mo)", "starting_structure": "a calculated one from the Alexandria database"}, "values": {"electron_mass_mₑ": 1.1, "electron_masses_by_direction_mₑ": {"along b": 0.76, "along a": 0.79, "along c": 7.2}, "electron_density_of_states_mass_mₑ": 1.4, "effective_density_of_conduction_states_at_300_K_per_cm3": 4.3e+19, "distance_to_the_next_conduction_band_of_its_spin_eV": 0.13, "hole_mass_mₑ": 3.9, "hole_masses_by_direction_mₑ": {"along b": 1.9, "along c": 4.7, "along a": 24}, "hole_density_of_states_mass_mₑ": 4.7, "effective_density_of_valence_states_at_300_K_per_cm3": 2.5e+20, "distance_to_the_next_valence_band_of_its_spin_eV": 0.49}, "ground_state": {"method": "r²SCAN+U", "program": "dft", "energy_above_hull_meV_per_atom": 18, "magnetic_order": "antiferromagnetic"}, "notes_on_the_results": {"notes": ["The remaining notes are on the crystal's structure and ground state.", "The crystal's structure is within 0.1 Å of space group I4/mmm.", "The crystal's relaxation began in space group Im-3m with 20 atoms in the primitive cell, and didn't keep that symmetry."], "on_the_method": {"known_error": "We have no test on magnets or on bands as narrow as its holes', whose masses depend strongly on the functional and the U, and whose real carriers often hop as small polarons."}}, "run_times": {"this_property": ["r²SCAN+U single point with band energies, 5 runs (40 atoms, 96 k-points, spin-polarised): from 42 s (bands at 26 k-points) to 3.4 min (bands at 320 k-points) on 16 vCPUs, summing to 13 min.", "BoltzTraP2, band interpolation and Boltzmann transport (40 atoms, 12 bands, 399 irreducible k-points): 4 s on 4 vCPUs (AMD EPYC).", "Together these used 3.4 vCPU-hours."]}}